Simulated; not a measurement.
{"formula": "Tl2TiGe3O9", "space_group": "P6_3/m", "property": "refractive index and optical absorption", "method": {"name": "r²SCAN by independent particles, moved to HSE06's gap, without excitons, local fields, phonons or spin–orbit coupling", "program": "dft", "known_error": "In our tests on 54 crystals with direct gaps over 1.2 eV, it missed the refractive index measured below the gap by 3% on average, while Abbe numbers were about a quarter too high, and absorption near the edge was often only half the measured."}, "notes": ["If p, d or f levels of Tl form a band edge, spin–orbit coupling mixes them, which can brighten a weak or forbidden transition, though not one that parity forbids, and can shrink the spread between polarisations.", "The onsets share the error of HSE06's gap. In our tests on 35 oxides of early transition metals to which it gave over 4 eV, HSE06's gap was always wider than the measured one, mostly an edge of absorption, by 1.0 eV on average.", "The remaining notes are on the crystal's structure and ground state.", "In a wide-gap oxide of Ti, V, Nb, Ta, Mo or W, the gap in r²SCAN is typically 0 to 15% below the measured edge of absorption, by our tests."], "caution": "Some of these results are doubtful; see the notes after them.", "structure": {"cell": {"a": 6.991, "c": 10.364}, "sites": [["Tl", "4f", "1/3", "2/3", 0.0553], ["Ti", "2b", 0, 0, 0], ["Ge", "6h", 0.3669, 0.1221, 0.25], ["O", "6h", 0.476, 0.4108, 0.25], ["O", "12i", 0.0027, 0.7716, 0.6078]], "relaxed_in": "r²SCAN", "starting_structure": "a measured one from the Crystallography Open Database"}, "values": {"refractive_index_at_long_wavelengths": 2.01, "electronic_permittivity": 4.05, "refractive_index_at_589_nm": 2.07, "refractive_index_at_589_nm_by_polarisation": {"across c": 2.06, "along c": 2.1}, "birefringence_at_long_wavelengths": 0.032, "birefringence_at_589_nm": 0.034, "abbe_number": 23, "onset_of_direct_absorption_at_1_per_μm_eV": 4.18, "onset_above_band_gap_eV": 0.17, "onset_of_direct_absorption_at_10_per_μm_eV": 4.56, "direct_absorption_at_589_nm_per_μm": 0, "efficiency_of_an_ideal_solar_cell_0.5_μm_thick_by_direct_absorption_percent": 0.0}, "ground_state": {"method": "r²SCAN", "program": "dft", "energy_above_hull_meV_per_atom": 2, "magnetic_order": "none"}, "notes_on_the_results": {"notes": ["Every transition is moved up by 0.91 eV, which makes the least direct gap 4.01 eV, as in HSE06. That is also its band gap.", "The transition across r²SCAN's least direct gap, at M, is weak: its Kane energy 2|p|²/m is 0.13 eV, as a mean over polarisations (0.00 across c and 0.40 along c). The first transition at that point whose mean Kane energy is 1 eV or more lies 1.75 eV higher.", "Some polarisation reaches 1 per μm at 4.05 eV, and at 4.31 eV all of them do, a spread of 0.26 eV. By axis, it is first reached at 4.31 eV across c and 4.05 eV along c.", "Up to 11 eV, the mean ε₂, smoothed by 0.1 eV, has peaks of 3.1 at 4.8 eV, 4.2 at 5.8 eV, 4.5 at 7.0 eV and 4.4 at 9.0 eV.", "Spin–orbit coupling, which is left out, narrows the least direct gap by 0.08 eV, and may move the onsets by as much."]}, "run_times": {"this_property": ["HSE06 single point with band energies (30 atoms, 18 k-points, bands at 2 k-points): 36 s on 16 vCPUs (AMD EPYC).", "r²SCAN single point with independent-particle optics (30 atoms, 48 k-points, 237 bands, k·p interpolation between the k-points): 1.9 min on 4 vCPUs (AMD EPYC).", "r²SCAN single point with independent-particle optics (30 atoms, 48 k-points, 1 k-point for the optics, 58 empty bands): 31 s on 4 vCPUs (AMD EPYC).", "Together these used 19 vCPU-minutes."]}}